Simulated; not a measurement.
{"formula": "Mg3Bi2", "space_group": "P-3m1", "property": "relaxed structure and ground state", "method": {"name": "r²SCAN", "program": "dft", "spin_orbit_shift_from": {"band gap": "r²SCAN+SOC", "formation energy": "r²SCAN+SOC"}, "in_general": "The crystal is relaxed with density functional theory in a plane-wave PAW code, using r²SCAN, a meta-GGA functional, with spin. DFT starts from a learned potential's guess (PET-MAD or PET-OMat) where that lies near the starting structure, and from the starting structure too where the guess goes far. A few collinear magnetic orders are tried wherever a moment survives, and the relaxation keeps the starting symmetry unless such an order lowers it. All this is at 0 K, for perfectly ordered crystals, without zero-point energy, spin–orbit coupling, a Hubbard U or long-range dispersion forces."}, "structure": {"cell": {"a": 4.665, "c": 7.407}, "sites": [["Mg", "1a", 0, 0, 0], ["Mg", "2d", "1/3", "2/3", 0.3709], ["Bi", "2d", "1/3", "2/3", 0.7762]], "relaxed_in": "r²SCAN", "starting_structure": "a calculated one from the Materials Project", "before_relaxation": {"space_group": "P-3m1", "cell": {"a": 4.676, "c": 7.407}, "sites": [["Mg", "1a", 0, 0, 0], ["Mg", "2d", "1/3", "2/3", 0.37], ["Bi", "2d", "1/3", "2/3", 0.777]]}}, "values": {"volume_Å3_per_atom": 27.92, "density_g_per_cm3": 5.84, "formation_energy_eV_per_atom": -0.317, "cohesive_energy_eV_per_atom": 2.26, "band_gap_eV": 0.26, "least_direct_gap_eV": 0.41, "formation_energy_with_spin_orbit_eV_per_atom": -0.287, "band_gap_with_spin_orbit_eV": 0.0, "magnetic_order": "none"}, "notes_on_the_results": {"notes": ["Relaxed Mg₃Bi₂: space group P-3m1, 5 atoms in the primitive cell, 27.92 Å³ per atom, 5.84 g/cm³", "Neighbours: Mg1 has 6 Bi at 3.16 Å [octahedron, angles 85 to 95°]. Mg2 has 4 Bi (3 at 2.91 and 1 at 3.00 Å) and 3 Mg at 3.30 Å. Bi has 7 Mg (3 at 2.91, 1 at 3.00 and 3 at 3.16 Å).", "Formation energy: −0.317 eV per atom, from hcp Mg (space group P6_3/mmc) and rhombohedral Bi (space group R-3m).", "Magnetism: no moments survive from a start with parallel spins.", "Band gap (r²SCAN): 0.26 eV, indirect, from Γ to a point near k = (0.42, 0, 0.34). The least direct gap is 0.41 eV, at Γ. Here k is in the reciprocal axes of the conventional cell.", "Band gap in r²SCAN, with spin–orbit coupling: none, as the valence and conduction bands overlap by at least 0.18 eV. Without it the gap is 0.26 eV.", "In r²SCAN the coupling raises the formation energy by 0.030 eV per atom, to −0.287."]}, "run_times": {"this_calculation": ["r²SCAN single point, 5 runs (5 atoms): from 3 s (108 k-points, light settings) to 4 s (108 k-points, spin-polarised, light settings) on 4 vCPUs (AMD EPYC), summing to 18 s.", "r²SCAN relaxation (5 atoms, 196 k-points, 4 steps): 6 s on 4 vCPUs (AMD EPYC).", "r²SCAN single point with band energies, 4 runs (5 atoms, 240 k-points): from 4 s (bands at 4 k-points) to 7 s (bands at 118 k-points) on 4 vCPUs (AMD EPYC), summing to 21 s.", "r²SCAN+SOC single point with band energies (5 atoms, 108 k-points, bands at 9 k-points): 6 s on 4 vCPUs (AMD EPYC).", "Together these used 3.4 vCPU-minutes."]}}